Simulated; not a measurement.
{"formula": "Cu7Ga", "space_group": "Fm-3m", "property": "relaxed structure and formation energy", "method": {"name": "r²SCAN", "program": "dft", "known_error": "On alloys and other crystals with few anions or none in our tests, it missed measured formation enthalpies by 0.05 eV per atom and volumes by 1.5% on average. Its competing phases and elements may have used any of our builds. Put on one zero, their energies agreed within 0.13 meV per atom in nine of ten, but about one magnetic run in fifty ended in another state."}, "notes": ["A learned potential took the relaxation's first steps, and DFT finished it. No distortion of lower symmetry was looked for, except any that an order of spins or orbitals brings, so the crystal may be unstable against one.", "The hull is built from a list of measured and predicted phases of these elements, in the same method. Most of those were relaxed by a learned potential and then loosely by DFT, which in a few left the potential's cell as it was.", "In our tests the cohesive energies of 22 transition metals missed by 0.4 eV per atom on average, and a compound carries its elements' errors in proportion.", "The states at the Fermi level are averaged over about 0.1 eV.", "A label such as Cu1 counts that element's sites, in the structure's order.", "The formation energy is relative to fcc Cu and α-Ga.", "Our list of phases has no other structure of this formula, so none was compared."], "values": {"formation_energy_eV_per_atom": -0.053, "energy_above_hull_meV_per_atom": 3, "cohesive_energy_eV_per_atom": 3.82, "band_gap_eV": 0.0, "states_at_fermi_level_per_eV_per_atom": 0.25, "unenhanced_sommerfeld_coefficient_mJ_per_K2_per_mol_of_atoms": 0.59, "density_g_per_cm3": 9.06, "volume_Å3_per_atom": 11.79, "magnetic_order": "none", "dimensions_of_bonding": 3, "is_polar": false, "nearest_neighbours_Å": {"Cu–Cu": 2.55, "Cu–Ga": 2.55}, "neighbours": {"Cu1": "12 Cu at 2.55 Å [cuboctahedron]", "Cu2": "10 Cu at 2.55 Å and 2 Ga at 2.55 Å [cuboctahedron]", "Ga": "12 Cu at 2.55 Å [cuboctahedron]"}, "lowest_mixture_of_other_formulas": [{"formula": "Cu5Ga", "space_group": "P-62m", "share_of_atoms": 0.75, "formation_energy_eV_per_atom": -0.075, "structure_is_by_analogy": true}, {"formula": "Cu", "share_of_atoms": 0.25}], "energy_above_that_mixture_meV_per_atom": 3}, "structure": {"cell": {"a": 7.226}, "sites": [["Cu", "4a", 0, 0, 0], ["Cu", "24d", 0, 0.25, 0.25], ["Ga", "4b", 0.5, 0.5, 0.5]], "relaxed_in": "r²SCAN", "before_relaxation": {"source": "a calculated one from the Alexandria database", "space_group": "Fm-3m", "cell": {"a": 7.326}, "sites": [["Cu", "4a", 0, 0, 0], ["Cu", "24d", 0, 0.25, 0.25], ["Ga", "4b", 0.5, 0.5, 0.5]]}}, "notes_on_the_results": {"notes": ["The relaxed crystal is itself among the listed phases, one from Alexandria.", "No lower state came from starting with parallel spins."]}, "run_times": {"relaxation_and_ground_state": ["The learned potential PET-MAD, first guess at the structure, which DFT may not use (8 atoms): 10 s on 4 vCPUs (Intel Xeon).", "r²SCAN single point, 5 runs (8 atoms): from 4 s (5×5×5 k-mesh, spin-polarised) to 5 s (1,024 k-points) on 4 vCPUs, summing to 21 s.", "r²SCAN relaxation (8 atoms, 432 k-points, 5 steps): 8 s on 4 vCPUs (Intel Xeon 6975P-C).", "r²SCAN single point with band energies (8 atoms, 8×8×8 k-mesh, bands at 96 k-points): 17 s on 4 vCPUs (Intel Xeon Platinum 8259CL).", "Together these used 3.7 vCPU-minutes."]}}